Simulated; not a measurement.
{"material": "amorphous Si₇₆Al₂₄ oxynitride with 18% N", "nominal_atomic_percent": {"Al": 8.81, "N": 11.39, "O": 51.91, "Si": 27.89}, "how_its_cells_were_made": "The learned potential PET-MAD-S 1.6 cooled 6 melts of about 99 atoms (starting temperature 4100 to 4400 K) at 90 to 97 K/ps, with its pressure corrected to DFT's, to 45% of their starting temperature, and then to 300 K in a few ps. VASP, in r²SCAN+rVV10 without spin, then relaxed each glass's atoms and volume at 0 K. Springs kept the hot anions from pairing. So fast a quench leaves more disorder than a real glass has, and the composition may really crystallise or unmix.", "cell": "Number 1 of 6. One cell's values scatter about the glass's.", "atoms_in_the_cell": {"Al": 9, "N": 11, "O": 51, "Si": 27}, "structure": {"method": "A learned potential's quench, last relaxed in r²SCAN+rVV10 by our DFT code.", "cubic_cell_side_angstrom": 10.597, "positions_angstrom": {"Al": [[3.02, 4.7, 4.42], [4.37, 7.91, 2.45], [6.01, 10.39, 2.28], [3.14, 10.46, 0.86], [0.28, 1.74, 3.67], [0.84, 8.48, 8.8], [10.04, 3.23, 8.79], [2.38, 6.3, 9.05], [4.83, 4.74, 2.39]], "N": [[0.34, 9.02, 2.62], [4.92, 2.93, 2.91], [2.42, 3.48, 5.65], [2.96, 7.65, 3.67], [7.82, 0.85, 6.18], [8.83, 2.73, 7.44], [2.2, 5.06, 10.44], [0.1, 1.87, 1.83], [6.86, 3.28, 5.07], [7.05, 6.41, 9.84], [6.48, 0.77, 3.77]], "O": [[9.16, 5.68, 3.56], [2.78, 4.83, 2.66], [9.68, 2.4, 4.72], [4.77, 5.15, 4.39], [5.47, 1.89, 0.21], [3.59, 10.4, 9.8], [4.97, 6.46, 1.47], [5.74, 8.78, 2.77], [1.31, 10.6, 0.6], [4.66, 9.37, 7.66], [8.36, 0.77, 9.21], [7.79, 8.97, 9.4], [4.4, 1.72, 5.26], [4.43, 5.87, 9.6], [8.56, 3.37, 2.41], [4.4, 3.97, 0.84], [0.76, 6.76, 8.29], [9.65, 7.8, 4.87], [4.38, 0.51, 1.92], [6.77, 3.88, 9.73], [6.24, 1.76, 8.22], [6.67, 5.1, 2.98], [2.02, 8.6, 6.05], [9.0, 7.25, 7.97], [7.3, 6.09, 5.28], [9.11, 3.33, 10.47], [1.27, 6.73, 1.76], [9.72, 5.63, 6.19], [4.4, 7.47, 5.92], [0.24, 10.2, 5.03], [9.27, 10.23, 0.75], [2.21, 0.72, 6.38], [2.17, 5.94, 5.53], [1.97, 1.56, 3.95], [9.24, 5.02, 8.95], [2.97, 5.24, 7.81], [5.07, 8.26, 10.1], [6.46, 7.55, 7.54], [0.28, 8.41, 10.42], [8.39, 5.48, 1.01], [8.52, 9.87, 3.94], [0.27, 4.41, 1.64], [2.79, 1.93, 0.87], [0.53, 9.78, 7.73], [6.41, 9.23, 5.57], [6.8, 10.41, 0.75], [2.68, 8.08, 8.99], [0.55, 4.38, 7.64], [2.96, 8.77, 1.51], [0.71, 2.28, 9.72], [4.25, 3.28, 9.01]], "Si": [[7.98, 10.25, 10.35], [7.99, 4.9, 10.1], [9.95, 9.18, 4.08], [4.04, 9.06, 9.11], [7.59, 7.56, 8.7], [1.25, 10.02, 6.33], [8.42, 2.45, 5.76], [1.65, 5.2, 1.44], [2.79, 1.83, 5.33], [5.51, 8.44, 6.63], [0.06, 9.51, 0.96], [6.41, 4.87, 4.66], [8.92, 6.36, 5.01], [5.5, 6.74, 10.45], [2.9, 7.47, 5.33], [1.79, 8.04, 2.51], [1.94, 4.61, 6.78], [7.79, 1.41, 7.83], [4.43, 2.19, 1.44], [10.0, 5.93, 7.78], [9.78, 3.2, 1.36], [8.22, 4.94, 2.49], [5.72, 2.67, 9.43], [1.19, 1.68, 0.53], [5.65, 2.15, 4.24], [7.28, 10.45, 4.92], [3.72, 4.43, 10.02]]}}, "density": {"method": "The volume that VASP's r²SCAN+rVV10 gave after the learned potential's quench.", "known_error": "It was 4% from the measured density (root mean square) in 45 oxide glasses and dense films.", "g_per_cm3": 2.75}, "thermal_conductivity": {"method": "Calculated by the harmonic theory of Allen and Feldman, in r²SCAN+rVV10 without spin, by our plane-wave PAW DFT code. That relaxed the cell's atoms again at its volume, to 0.003 eV/Å, and found its force constants by perturbation theory, at 500 eV and Γ. They were interpolated to 4×4×4 wavevectors, with the long-ranged forces of the Born charges. A mode's diffusivity sums its couplings to the others by the heat flux, and we gave that sum's delta function a Gaussian's standard deviation of 1.6 meV, which is four spacings of the lower half of the modes. The modes have Bose–Einstein statistics, and the structure is frozen at every temperature. Anharmonicity, the long free paths of sound waves, any electrons' heat and a film's interfaces are left out.", "known_error": "It usually reads low, and it failed its check on films. For about 55 bulk oxide glasses at room temperature, it gave a median 0.8 of the measured value, and 0.65 to 1.1 for eight in ten. About a quarter of those were measured as diffusivities, which we multiplied by our own heat capacities. For 19 oxide and nitride films the median was 0.8 too, but that range was 0.5 to 1.6, and it predicted the changes between one laboratory's films no better than assuming none. In–Zn and In–Ga–Zn oxides read 0.45 to 0.75, and no oxide of Hf or Zr could be checked. Other temperatures are nearly unchecked, and the cold values can be much lower still, as Si₃N₄'s was at 100 K.", "at_300_k_w_per_m_k": 1.12, "along_x_y_and_z_at_300_k_w_per_m_k": [1.15, 1.1, 1.11], "by_temperature_w_per_m_k": {"100 K": 0.481, "150 K": 0.717, "200 K": 0.891, "250 K": 1.02, "300 K": 1.12, "400 K": 1.25, "500 K": 1.33, "600 K": 1.39}}, "dielectric_response": {"method": "Perturbation theory in r²SCAN+rVV10 by our DFT code, on a shifted 2×2×2 mesh, with the ions' part from the harmonic modes at Γ. One soft mode can dominate that part in a cell.", "known_error": "These weren't themselves checked against measurements. In 356 oxide cells both constants were a median 2% above those of a method in VASP, whose static constant erred by about 25% against measured oxides. That one was 1.6 to 1.8 times too high for five of nine films with much La or Zr, and only 0.4 to 0.6 of the four highest measured constants, those of Nb₂O₅, SrTa₂O₆, LaLuO₃ and a bismuth borate.", "electronic_dielectric_constant": 2.73, "static_dielectric_constant": 6.51, "mean_born_charges_e": {"Al": 2.78, "N": -2.07, "O": -1.79, "Si": 3.29}}, "run_times": ["r²SCAN+rVV10 relaxation, perturbation theory with a field and Allen–Feldman sums in our DFT code (98 atoms): 364 s on 16 vCPUs (AMD EPYC)."]}